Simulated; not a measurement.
{"formula": "TlBr", "space_group": "Pm-3m", "property": "the elastic constants, and the bulk, shear and Young's moduli", "method": {"name": "small strains, starting from the crystal as relaxed in BEEF-vdW", "program": "VASP 6.6.1", "run_in": "BEEF-vdW", "as_run": ["VASP strained the relaxed crystal, in BEEF-vdW."], "in_general": "The cell is strained slightly along each independent direction, its atoms are relaxed, and the elastic constants are read from the stresses, in the ground state's own method and magnetic order. The moduli are Hill's means for a dense polycrystal at 0 K. They say how a perfect crystal gives at first, and nothing of when it yields or breaks. Our DFT code, VASP or ABINIT gives the forces and stresses, and our own scripts fit the constants to them. Outside our DFT code they also relax the atoms, and they correct VASP's stress for its cutoff."}, "notes": ["VASP strained the relaxed crystal, in BEEF-vdW."], "values": {"bulk_modulus_in_GPa": 16, "shear_modulus_in_GPa": 7, "Young's_modulus_in_GPa": 19}, "structure": {"cell": {"a": 4.114}, "sites": [["Tl", "1a", 0, 0, 0], ["Br", "1b", 0.5, 0.5, 0.5]], "relaxed_in": "BEEF-vdW", "starting_structure": "a measured one from the Crystallography Open Database"}, "notes_on_the_results": {"notes": ["Elastic constants in GPa (atoms relaxed under strains of about 1%): C₁₁ = 32.3, C₁₂ = 8.0, C₄₄ = 5.1.", "A polycrystal, by Hill's mean: bulk modulus 16.1 GPa, shear modulus 7.3 GPa, Young's modulus 19.0 GPa, Poisson's ratio 0.30."]}, "run_times": {"this_calculation": ["The learned potential PET-OMat, finite-difference Hessian to precondition DFT's relaxation, 2 runs (2 atoms): 1 s each on 4 vCPUs (AMD EPYC).", "VASP, BEEF-vdW relaxation in a fixed cell for the elastic constants, 2 runs (2 atoms, 256 k-points, 1 step): 20 to 24 s each on 16 vCPUs (AMD EPYC).", "Together these used 12 vCPU-minutes."]}}